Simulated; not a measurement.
{"formula": "Rb(NH3)2Se", "space_group": "C2/c", "property": "relaxed structure and formation energy", "method": {"name": "r²SCAN+rVV10", "program": "dft", "known_error": "On layered crystals in our tests, it missed measured formation enthalpies by 0.08 eV per atom and volumes by 1.9% on average. Its competing phases and elements may have used any of our builds. Put on one zero, their energies agreed within 0.13 meV per atom in nine of ten, but about one magnetic run in fifty ended in another state."}, "notes": ["The hull is built from a list of measured and predicted phases of these elements, in the same method. Most of those were relaxed by a learned potential and then loosely by DFT, which in a few left the potential's cell as it was.", "The formation energy leaves out zero-point energy, which matters with so much hydrogen, and in our tests those of compounds rich in N–H bonds lay 0.06 to 0.19 eV per atom below their measured enthalpies.", "A label such as H1 counts that element's sites, in the structure's order.", "Our list of phases has no other structure of this formula, so none was compared."], "caution": "Some of these results are doubtful; see the notes after them.", "structure": {"cell": {"a": 6.393, "b": 19.078, "c": 5.314, "beta": 126.02}, "sites": [["Rb", "4e", 0, 0.0874, 0.25], ["N", "8f", 0.2058, 0.3178, 0.1709], ["H", "8f", 0.0523, 0.2848, 0.0824], ["H", "8f", 0.1275, 0.3663, 0.0799], ["H", "8f", 0.2096, 0.1955, 0.935], ["Se", "4e", 0, 0.5168, 0.25]], "relaxed_in": "r²SCAN+rVV10", "before_relaxation": {"source": "a calculated one from the Alexandria database", "space_group": "C2/c", "cell": {"a": 6.733, "b": 20.217, "c": 5.414, "beta": 126.48}, "sites": [["Rb", "4e", 0, 0.08, 0.25], ["N", "8f", 0.2208, 0.3252, 0.1778], ["H", "8f", 0.0731, 0.2953, 0.1078], ["H", "8f", 0.1464, 0.3695, 0.0619], ["H", "8f", 0.198, 0.1947, 0.9158], ["Se", "4e", 0, 0.5188, 0.25]]}}, "values": {"formation_energy_eV_per_atom": -0.485, "energy_above_hull_meV_per_atom": 30, "cohesive_energy_eV_per_atom": 3.2, "band_gap_eV": 0.0, "states_at_fermi_level_per_eV_per_atom": 0.009, "unenhanced_sommerfeld_coefficient_mJ_per_K2_per_mol_of_atoms": 0.02, "density_g_per_cm3": 2.52, "volume_Å3_per_atom": 13.11, "magnetic_order": "none", "dimensions_of_bonding": 2, "is_polar": false, "nearest_neighbours_Å": {"N–H": 1.02, "H–Se": 2.65, "Rb–N": 3.08}, "neighbours": {"Rb": "2 N at 3.08 Å and 4 Se (2 at 3.35 and 2 at 3.47 Å)", "N": "3 H (2 at 1.02 and 1 at 1.03 Å) and 1 Rb at 3.08 Å", "H1": "1 N at 1.02 Å, facing 1 N at 2.80 Å (N–H···N 154°, beyond van der Waals contact)", "H2": "1 N at 1.03 Å, facing 1 Se at 2.65 Å (N–H···Se 161°)", "H3": "1 N at 1.02 Å, facing 1 N at 2.66 Å (N–H···N 129°)", "Se": "2 H at 2.65 Å (bonded to other atoms), 2 Se at 2.73 Å (Se–Se–Se 153°) and 4 Rb (2 at 3.35 and 2 at 3.47 Å)"}, "lowest_mixture_of_other_formulas": [{"formula": "NH3", "space_group": "P2_13", "share_of_atoms": 0.8, "formation_energy_eV_per_atom": -0.365, "structure_is_from": "the Materials Project"}, {"formula": "Rb2Se2", "space_group": "Pbam", "share_of_atoms": 0.2, "formation_energy_eV_per_atom": -1.117, "structure_is_by_analogy": true}], "energy_above_that_mixture_meV_per_atom": 30}, "notes_on_the_results": {"notes": ["DFT reaches this structure both by itself and after a learned potential has taken the relaxation's first steps. No distortion of lower symmetry was looked for, except any that an order of spins or orbitals brings, so the crystal may be unstable against one.", "The states at the Fermi level are averaged over about 0.1 eV. The mesh of k-points doesn't resolve so few, so they and the Sommerfeld coefficient are only rough.", "The strongest bonds, judged by their lengths, form layers, and the shortest contact between those is H–H at 2.16 Å. Between atoms other than H it is N–N at 3.39 Å.", "The formation energy is relative to bcc Rb, N₂ molecules, H₂ molecules and trigonal Se.", "No moments survive from a start with parallel spins.", "Any gap is under 0.05 eV, as the valence and conduction bands touch or nearly do.", "Its bands, in r²SCAN+rVV10, touch or overlap only slightly, and that functional can close a real gap."]}, "run_times": {"relaxation_and_ground_state": ["The learned potential PET-MAD, first guess at the structure, which DFT may not use (20 atoms): 13 s on 4 vCPUs (AMD EPYC).", "r²SCAN+rVV10 single point, 2 runs (20 atoms, 40 k-points, spin-polarised): 11 to 16 s each on 16 vCPUs (Intel Xeon).", "r²SCAN+rVV10 relaxation, 4 runs (20 atoms): from 8 s (147 k-points, 4 steps) to 17 s (20 k-points, 8 steps) on 16 vCPUs, summing to 47 s.", "r²SCAN+rVV10 single point with band energies, 3 runs (20 atoms, 40 k-points): from 4 s (bands at 32 k-points) to 12 s (bands at 99 k-points) on 16 vCPUs (Intel Xeon), summing to 21 s.", "Together these used 26 vCPU-minutes."]}}